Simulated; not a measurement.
{"formula": "Fe5Ir", "space_group": "Cmmm", "property": "surface energy and work function", "of": {"face": "(0 0 1)", "terminations": ["Fe2Ir, with 3 Fe at 2.05 Å beneath it as cut", "3 Fe, with Fe2Ir at 2.05 Å beneath it as cut"]}, "method": {"name": "r²SCAN on a slab", "program": "dft", "known_error": "In our r²SCAN tests on four faces of Fe and Ni, work functions were 0.25 to 1.0 eV too low, and Fe's mean surface energy matched measurement; other magnets' are untested."}, "notes": ["The slab was started in the crystal's magnetic order, and no other was tried at the face.", "The surface stress is rough: in our test on one face of a metal, it went from 0.8 to 1.9 N/m with the mesh and the thickness.", "The moments are sizes, for each element's outermost atoms, however deep those lie. Each is within a sphere whose radius is about 0.4 of its atom's shortest bond, so a change in that bond at the face changes the value by that alone.", "The cut breaks 44.3 Fe–Fe (2.50 to 2.91 Å) and 22.1 Fe–Ir (2.54 to 2.91 Å) bonds per nm², for the two new faces together.", "The slab's two sides differ, so its energy and stress are their means, and any pair of numbers is in the order of the terminations.", "The slab is bare and stoichiometric. A learned potential (PET-OMat) chose its cut and starting positions, from which r²SCAN relaxed it, with its middle held. A reconstruction may have been missed, and no other thickness was tried.", "The values leave out spin–orbit coupling.", "The remaining notes are on the crystal's structure and ground state.", "r²SCAN puts the magnetic metals Cr, Fe and Co too low in energy beside many of their compounds, so one that has been made can seem unstable, most of all where that element is among its competing phases.", "The magnetic orders were compared without spin–orbit coupling, which is strong on Ir, and can change which is lowest.", "r²SCAN can give a metal moments that are too large, or that the real one lacks, and can choose the wrong order."], "values": {"mean_surface_energy_J_per_m2": 2.55, "work_function_eV": [4.92, 4.76], "mean_tensile_surface_stress_averaged_over_directions_N_per_m": 2.1, "outer_atoms_move_out_from_slab_middle_A": [{"Fe": 0.02, "Ir": -0.07}, {"Fe": -0.02}], "moment_within_spheres_of_topmost_atoms_μB": [{"Fe": 3.11, "Ir": 0.81}, {"Fe": 3.04, "Ir": 0.8}], "their_moment_within_spheres_in_the_crystal_μB": [{"Fe": 2.91, "Ir": 0.77}, {"Fe": 2.91, "Ir": 0.77}]}, "structure": {"cell": {"a": 4.121, "b": 8.767, "c": 4.106}, "sites": [["Fe", "2a", 0, 0, 0], ["Fe", "4i", 0, 0.3301, 0], ["Fe", "4j", 0, 0.168, 0.5], ["Ir", "2c", 0.5, 0, 0.5]], "relaxed_in": "r²SCAN", "starting_structure": "a calculated one from the Alexandria database", "slab": {"atoms": 18, "thickness_A": 12.3, "surface_cell": {"a": 4.12, "b": 4.84, "gamma": 115.2}}}, "ground_state": {"method": "r²SCAN", "program": "dft", "energy_above_hull_meV_per_atom": 2, "magnetic_order": "ferromagnetic"}, "run_times": {"this_property": ["The learned potential PET-OMat, first guess at the structure, which DFT may not use (6 atoms): 9 s on 4 vCPUs (AMD EPYC).", "The learned potential PET-OMat, screening and relaxations of candidate slabs, 4 runs (at most 96 atoms): from 26 s (1 face) to 2.5 min (14 faces) on 16 vCPUs (AMD EPYC), summing to 4.2 min.", "r²SCAN relaxation in a fixed cell, 3 runs (18 atoms, spin-polarised, cell with vacuum, 5 steps): from 2.5 min to 5.3 min (both of those: 81 k-points) on 4 vCPUs (Intel Xeon), summing to 11 min.", "r²SCAN relaxation in a fixed cell (36 atoms, 40 k-points, spin-polarised, cell with vacuum, 5 steps): 3.4 min on 16 vCPUs (Intel Xeon).", "r²SCAN single point, 6 runs (spin-polarised): from 81 s (6 atoms, 3,136 k-points) to 6.8 min (6 atoms, 3,024 k-points) on 4 vCPUs, summing to 20 min.", "r²SCAN single point, 2 runs (spin-polarised): 64 s (12 atoms, 1,512 k-points) and 3.1 min (36 atoms, 84 k-points, cell with vacuum) on 16 vCPUs (Intel Xeon).", "Together these used 5.2 vCPU-hours.", "These runs were for 4 cuts of its faces together."]}}